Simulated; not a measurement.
{"material": "amorphous SiO₂/largely crystalline HfO₂ with an oxide layer of 50% Dy and 50% Mg", "family": "dipole layers between amorphous silica and largely crystalline hafnia", "design": {"dopant": "Mg", "codopant": "Dy", "share": 50}, "added_cations_1e14_per_cm2": {"Dy": 3.63, "Mg": 3.63}, "method": "Learned potentials made this structure. NEP89 quenched the two films, and PET-MAD relaxed them, and then, with every mass set to 25 u, melted the middle of the stack at 5000 K, held it at 3200 K for 4.5 ps, cooled it to 1400 K in 9 ps and then to 100 K, and relaxed it. r²SCAN in our DFT code at 500 eV (PAW, Γ point, dipole correction) then relaxed it for up to 12 steps, towards 0.12 eV/Å. Atoms tagged 0 stayed where the potentials put them, and those tagged 2 moved as one body. The undoped stacks' and crystalline oxides' values were calculated beforehand in our DFT code, with the same PAW files. A threshold shift is the vacuum step of a blank, which is the same stack with a layer of HfO₂, less this stack's. The learned potential is poor for open 4f shells, so it melted Y in place of Dy, and only the DFT relaxation tells the two apart. There Dy is trivalent, with its 4f electrons held in the core, so their levels are left out of the gap.", "check_against_measurements": "This method missed its check: for six elements, differences between mean shifts were 0.32 V off, where 0.25 was allowed and predicting no change gives 0.44. That supports a large change's direction, and not its size. The other quantities are unchecked. Measured with Dy alone, in other stacks: about −0.25 V from a 1 nm cap, of which an unknown share reached the interface (Van Elshocht et al., Journal of Vacuum Science and Technology B 27, 209, 2009).", "limits": "There is no silicon channel, gate metal or fixed charge, and the layer was put at the interface by hand. The potentials have no explicit long-range electrostatics. PET-MAD's energies favour large dipoles more than r²SCAN's do, so it probably exaggerates differences between layers. The slab's free faces can set its gap. The melt's height is fixed by an assumed volume for each oxide, which the added thickness mostly repeats.", "note": "This is one small glass. Its step scatters from glass to glass by 0.6 to 1.2 V, depending on the layer, so only the mean of many is a prediction. A state's shares are as our DFT code divides it among the atoms, and another division would give other shares.", "caution": "Some of these results are doubtful; see the notes after them.", "zero_of_the_shifts": "The blank only adds HfO₂ to HfO₂, which should shift nothing, yet its vacuum step lies 0.26 ± 0.05 V from that of the stack with no layer, for an unknown cause. So the zero of these shifts is unsure by about that much, and those from the blank were mostly more negative than the measured ones.", "threshold_shift_of_all_cells_V": {"mean": -0.388, "standard_error": 0.078, "cells": 128, "mean_from_the_stack_with_no_layer": -0.124}, "r2SCAN": {"vacuum_step_hafnia_less_silica_eV": -1.293, "slab_gap_eV": 3.957, "highest_filled_state_shares": {"O": 0.94, "Si": 0.0, "Hf": 0.01, "Mg": 0.02, "Dy": 0.03}, "lowest_empty_state_shares": {"O": 0.39, "Si": 0.0, "Hf": 0.61, "Mg": 0.0, "Dy": 0.0}, "threshold_shift_V": -0.278, "largest_force_left_eV_per_angstrom": 0.189, "dopants": {"Dy": {"effective_coordination_number": 5.44, "oxygen_bond_angstrom": 2.298, "share_of_its_oxygens_on_Si": 0.56, "share_of_its_oxygens_on_Hf": 0.44}, "Mg": {"effective_coordination_number": 4.29, "oxygen_bond_angstrom": 2.031, "share_of_its_oxygens_on_Si": 0.31, "share_of_its_oxygens_on_Hf": 0.69}}, "Si_O_Si_bridges": 42, "oxygens_on_one_Si": 12, "O_O_bonds": 0}, "structure_from_the_learned_potentials": {"cell_angstrom": [10.5, 10.5, 29.0], "elements": "O Si Si O O Si Si O O Si O O O O O O Si Si O O O O O Si O O O O O Si O O Si Si Si O O O O O Si O Si O O Si O Si O O O O O O Si Si Si O Si O Si O O O O O Si Si Si O O O O O O O Hf O O Hf Hf O Hf O Hf O O Hf O O O Hf O O Hf O Hf O O Hf O O O O Hf O O O Hf Hf O O O Hf O Hf O Hf O O O Hf O Hf O Hf O O O Hf O O Hf O O Hf O Hf O O O Hf O O O Mg O Dy O O Dy O Mg O O Dy O Mg Mg Dy O O", "tags": "011101101001001000001100111100000101100011010011010001100011010011011000122121121211212112122221111211222212211222212111211221121211122122112122111111111111111111", "positions_angstrom": [[3.617, 1.126, 7.549], [10.281, 0.928, 11.979], [7.428, 0.457, 11.833], [7.615, 0.652, 10.212], [2.63, 7.328, 5.722], [7.116, 5.873, 11.696], [2.655, 1.03, 11.575], [6.095, 4.151, 5.959], [3.917, 5.974, 14.874], [1.507, 3.139, 6.345], [9.418, 0.23, 6.176], [2.123, 8.161, 10.281], [2.141, 4.634, 6.106], [0.182, 6.115, 6.168], [5.955, 2.914, 10.356], [10.441, 2.784, 6.012], [6.279, 2.517, 6.149], [1.749, 6.162, 6.498], [7.219, 9.412, 7.028], [8.988, 1.961, 8.099], [3.892, 0.076, 12.014], [10.374, 2.132, 13.021], [2.459, 2.173, 5.448], [8.832, 9.543, 7.128], [6.597, 6.549, 13.058], [4.651, 8.112, 11.382], [8.254, 6.651, 10.937], [2.128, 7.638, 13.057], [9.32, 8.074, 6.732], [2.61, 7.685, 8.818], [4.846, 8.746, 6.489], [6.202, 2.205, 7.748], [6.778, 5.261, 6.95], [4.777, 5.058, 15.923], [9.443, 6.507, 7.104], [10.076, 1.398, 10.411], [6.828, 1.822, 12.502], [1.699, 2.822, 7.94], [9.465, 6.393, 8.735], [7.808, 2.2, 5.698], [1.706, 7.168, 11.548], [5.779, 6.026, 10.716], [3.26, 8.761, 6.265], [0.132, 7.03, 11.261], [5.09, 1.649, 5.433], [9.194, 1.832, 6.474], [2.789, 1.536, 10.011], [4.832, 9.348, 12.487], [9.324, 9.931, 8.627], [10.04, 4.592, 10.596], [3.969, 6.852, 9.131], [2.619, 8.9, 7.743], [6.53, 4.688, 8.449], [8.935, 0.05, 12.369], [6.223, 3.223, 11.932], [3.077, 2.262, 8.576], [6.088, 8.315, 7.395], [6.265, 6.781, 6.905], [9.665, 6.1, 10.319], [1.257, 0.197, 11.882], [3.602, 1.123, 5.918], [2.622, 2.383, 12.445], [8.343, 5.433, 6.605], [1.749, 6.509, 8.106], [6.392, 9.789, 12.288], [6.99, 1.019, 17.944], [5.746, 3.326, 8.826], [8.986, 0.881, 9.33], [5.178, 7.378, 10.026], [5.972, 8.356, 9.028], [3.092, 10.142, 5.415], [4.138, 3.494, 8.676], [3.587, 7.934, 17.007], [0.276, 7.976, 21.561], [0.325, 9.727, 23.516], [6.638, 9.733, 19.928], [1.691, 9.726, 22.041], [1.367, 4.482, 14.016], [6.652, 2.726, 19.941], [6.94, 2.719, 22.06], [0.03, 8.267, 19.555], [5.529, 0.974, 21.571], [8.071, 2.772, 18.062], [4.08, 4.998, 17.427], [9.532, 4.47, 23.152], [4.388, 3.468, 15.61], [8.384, 9.723, 23.581], [3.21, 2.86, 17.269], [1.825, 2.561, 15.829], [8.051, 4.469, 21.773], [7.448, 4.318, 11.948], [6.94, 6.22, 22.059], [3.127, 9.724, 23.576], [8.386, 6.223, 23.581], [1.691, 2.725, 22.039], [1.526, 9.8, 19.954], [2.518, 6.425, 18.042], [6.256, 5.698, 15.964], [9.409, 9.64, 16.424], [6.943, 9.721, 22.055], [6.693, 7.952, 17.794], [9.448, 9.956, 19.357], [5.57, 2.719, 23.532], [5.524, 4.469, 21.573], [1.69, 6.226, 22.041], [2.806, 7.976, 21.757], [9.22, 7.424, 18.372], [8.054, 7.971, 21.768], [9.53, 7.972, 23.151], [5.359, 4.53, 19.443], [9.37, 2.542, 16.508], [5.526, 7.965, 21.573], [8.384, 2.719, 23.585], [9.532, 0.972, 23.15], [5.571, 6.218, 23.532], [2.72, 9.791, 17.746], [0.274, 4.474, 21.56], [5.451, 0.973, 19.263], [1.395, 6.614, 16.066], [4.098, 6.422, 19.43], [0.327, 2.725, 23.517], [7.754, 6.157, 17.7], [4.24, 2.882, 19.128], [4.273, 4.473, 23.154], [5.569, 9.722, 23.522], [2.779, 7.913, 15.035], [1.196, 6.202, 19.785], [2.808, 0.973, 21.755], [9.473, 2.529, 19.454], [4.273, 7.972, 23.154], [3.957, 0.994, 17.509], [6.738, 6.202, 19.835], [0.288, 0.964, 19.504], [2.804, 4.478, 21.757], [0.326, 6.223, 23.518], [5.498, 8.029, 19.41], [0.279, 0.979, 21.559], [4.274, 0.972, 23.152], [4.228, 9.616, 19.155], [1.472, 2.697, 19.935], [8.057, 0.972, 21.765], [0.292, 4.285, 19.438], [3.128, 2.724, 23.568], [3.127, 6.226, 23.573], [6.722, 4.31, 17.959], [10.222, 7.822, 16.548], [1.317, 8.184, 18.056], [4.266, 6.016, 12.702], [9.265, 4.742, 18.207], [8.89, 6.358, 15.922], [0.337, 4.486, 15.867], [1.994, 9.622, 15.705], [2.92, 3.156, 14.212], [4.452, 8.651, 13.89], [1.222, 0.753, 17.752], [0.142, 0.79, 15.809], [1.608, 4.433, 17.83], [7.394, 6.598, 14.746], [8.007, 9.618, 17.971], [0.939, 3.884, 12.035], [2.451, 5.706, 11.452], [4.988, 3.927, 12.706]]}, "structure_after_r2SCAN": {"cell_angstrom": [10.5, 10.5, 29.0], "elements": "O Si Si O O Si Si O O Si O O O O O O Si Si O O O O O Si O O O O O Si O O Si Si Si O O O O O Si O Si O O Si O Si O O O O O O Si Si Si O Si O Si O O O O O Si Si Si O O O O O O O Hf O O Hf Hf O Hf O Hf O O Hf O O O Hf O O Hf O Hf O O Hf O O O O Hf O O O Hf Hf O O O Hf O Hf O Hf O O O Hf O Hf O Hf O O O Hf O O Hf O O Hf O Hf O O O Hf O O O Mg O Dy O O Dy O Mg O O Dy O Mg Mg Dy O O", "tags": "011101101001001000001100111100000101100011010011010001100011010011011000122121121211212112122221111211222212211222212111211221121211122122112122111111111111111111", "positions_angstrom": [[3.617, 1.126, 7.549], [10.403, 0.994, 11.954], [7.525, 0.529, 11.817], [7.699, 0.743, 10.213], [2.63, 7.328, 5.722], [7.063, 5.879, 11.696], [2.746, 0.966, 11.534], [6.095, 4.151, 5.959], [4.025, 6.328, 14.811], [1.507, 3.139, 6.345], [9.418, 0.23, 6.176], [2.125, 8.322, 10.203], [2.141, 4.634, 6.106], [0.182, 6.115, 6.168], [5.96, 2.892, 10.346], [10.441, 2.784, 6.012], [6.279, 2.517, 6.149], [1.749, 6.162, 6.498], [7.219, 9.412, 7.028], [8.988, 1.961, 8.099], [4.041, 0.034, 11.74], [10.628, 2.214, 12.976], [2.459, 2.173, 5.448], [8.832, 9.543, 7.128], [6.458, 6.594, 12.985], [4.716, 8.079, 11.355], [8.238, 6.648, 10.968], [2.288, 7.78, 12.88], [9.32, 8.074, 6.732], [2.61, 7.685, 8.818], [4.846, 8.746, 6.489], [6.202, 2.205, 7.748], [6.778, 5.261, 6.95], [5.042, 5.485, 15.769], [9.443, 6.507, 7.104], [10.177, 1.418, 10.38], [6.818, 1.828, 12.509], [1.699, 2.822, 7.94], [9.465, 6.393, 8.735], [7.808, 2.2, 5.698], [1.693, 7.322, 11.434], [5.773, 5.959, 10.648], [3.26, 8.761, 6.265], [0.102, 7.237, 11.203], [5.09, 1.649, 5.433], [9.194, 1.832, 6.474], [2.728, 1.602, 10.013], [4.997, 9.377, 12.322], [9.324, 9.931, 8.627], [10.15, 4.713, 10.709], [3.969, 6.852, 9.131], [2.619, 8.9, 7.743], [6.53, 4.688, 8.449], [9.029, 0.198, 12.394], [6.225, 3.227, 11.91], [3.077, 2.262, 8.576], [6.088, 8.315, 7.395], [6.265, 6.781, 6.905], [9.671, 6.18, 10.347], [1.333, 0.17, 11.869], [3.602, 1.123, 5.918], [2.81, 2.248, 12.473], [8.343, 5.433, 6.605], [1.749, 6.509, 8.106], [6.57, 9.765, 12.158], [7.405, 1.592, 17.515], [5.746, 3.326, 8.826], [9.055, 0.895, 9.322], [5.204, 7.334, 10.0], [5.972, 8.356, 9.028], [3.092, 10.142, 5.415], [4.138, 3.494, 8.676], [3.904, 8.424, 16.704], [0.693, 8.546, 21.126], [0.742, 10.298, 23.081], [7.057, 10.291, 19.503], [2.108, 10.296, 21.606], [2.089, 4.762, 13.532], [7.094, 3.303, 19.516], [7.357, 3.289, 21.625], [0.364, 8.835, 19.127], [5.945, 1.544, 21.136], [8.493, 3.335, 17.582], [4.403, 5.399, 17.297], [9.948, 5.04, 22.717], [4.781, 3.877, 15.486], [8.8, 10.294, 23.146], [3.477, 3.248, 17.106], [2.221, 3.056, 15.493], [8.468, 5.039, 21.338], [7.421, 4.329, 11.957], [7.356, 6.79, 21.624], [3.543, 10.294, 23.141], [8.802, 6.793, 23.146], [2.107, 3.295, 21.604], [1.941, 10.383, 19.496], [2.884, 6.932, 17.769], [6.398, 6.341, 15.796], [9.801, 10.253, 16.07], [7.36, 10.291, 21.62], [7.041, 8.569, 17.377], [9.849, 10.55, 18.926], [5.986, 3.289, 23.097], [5.941, 5.039, 21.138], [2.106, 6.796, 21.606], [3.223, 8.546, 21.322], [9.558, 7.967, 17.996], [8.471, 8.541, 21.333], [9.947, 8.542, 22.716], [5.792, 4.997, 19.035], [9.846, 3.117, 16.075], [5.942, 8.535, 21.138], [8.801, 3.289, 23.15], [9.949, 1.543, 22.715], [5.987, 6.788, 23.097], [3.069, 10.312, 17.452], [0.691, 5.045, 21.125], [5.872, 1.496, 18.846], [1.541, 7.094, 15.701], [4.426, 7.041, 19.095], [0.744, 3.295, 23.082], [8.067, 6.732, 17.258], [4.658, 3.309, 18.855], [4.69, 5.043, 22.719], [5.986, 10.292, 23.088], [2.981, 8.336, 14.831], [1.557, 6.742, 19.397], [3.225, 1.544, 21.32], [9.869, 3.099, 19.009], [4.69, 8.542, 22.719], [4.377, 1.466, 17.147], [7.091, 6.738, 19.389], [0.683, 1.54, 19.077], [3.221, 5.048, 21.322], [0.743, 6.793, 23.083], [5.87, 8.577, 18.995], [0.696, 1.549, 21.124], [4.691, 1.542, 22.717], [4.617, 10.161, 18.808], [1.88, 3.283, 19.478], [8.474, 1.542, 21.33], [0.614, 4.848, 19.006], [3.544, 3.295, 23.133], [3.544, 6.796, 23.138], [7.107, 4.805, 17.508], [10.42, 8.365, 16.111], [1.67, 8.705, 17.679], [4.066, 6.007, 12.652], [9.628, 5.319, 17.725], [8.897, 7.206, 15.473], [0.906, 4.874, 15.429], [2.312, 10.133, 15.381], [3.504, 3.271, 13.972], [4.707, 8.9, 13.812], [1.714, 1.424, 17.369], [0.55, 1.319, 15.334], [1.937, 4.962, 17.433], [7.232, 7.453, 14.488], [8.369, 10.211, 17.561], [1.322, 3.891, 11.739], [2.399, 5.869, 11.16], [4.946, 3.904, 12.641]]}, "notes_on_the_results": {"known_limit": "Where our DFT code holds a lanthanide's 4f shell in the core, it uses pslibrary's PAW files with an added f projector. That projector was set by agreement with VASP, so a repeat in VASP isn't wholly independent. "}, "run_times": ["melt and quench of 2 cells with the learned potential PET-MAD, 64 runs (162 atoms): 2,444 to 7,464 s each on 4 vCPUs (AMD EPYC, Intel Xeon).", "r²SCAN relaxation in our DFT code, 128 runs (162 atoms): 111 to 1,557 s each on 16 vCPUs (AMD EPYC, Intel Xeon).", "HSE06 single point in our DFT code, 4 runs (162 atoms): 434 to 1,188 s each on 16 vCPUs (AMD EPYC, Intel Xeon)."]}